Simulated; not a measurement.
{"formula": "CaAu3Ga4", "space_group": "P4/mmm", "property": "Mössbauer parameters", "of": {"nucleus": "197Au"}, "method": {"name": "r²SCAN", "program": "dft", "known_error": "Those of linear gold(I) were 11 to 38% too small, and those of square-planar gold(III) up to 1.9 mm/s off, most of all where the measured one is near zero."}, "notes": ["Spin–orbit coupling is left out, which can move the gradients at and beside Au. In our tests it moved some heavy elements' by next to nothing, and Bi's in Bi₂Se₃ by over half.", "The line was fitted to shifts from −1.47 to +2.45 mm/s, so one outside that range may be further off."], "caution": "Some of these results are doubtful; see the notes after them.", "structure": {"cell": {"a": 4.24, "c": 8.86}, "sites": [["Ca", "1a", 0, 0, 0], ["Au", "1b", 0, 0, 0.5], ["Au", "2h", 0.5, 0.5, 0.1538], ["Ga", "4i", 0, 0.5, 0.3245]], "relaxed_in": "r²SCAN", "starting_structure": "a calculated one from the Alexandria database"}, "values": {"sites": {"Au1": {"isomer_shift_mm_per_s": null, "quadrupole_splitting_mm_per_s": 0.63, "Vzz_1e21_V_per_m2": 5.95, "asymmetry": 0, "Vzz_axis": "along c"}, "Au2": {"isomer_shift_mm_per_s": null, "quadrupole_splitting_mm_per_s": -2.04, "Vzz_1e21_V_per_m2": -19.2, "asymmetry": 0, "Vzz_axis": "along c (towards a neighbouring Au)"}}}, "ground_state": {"method": "r²SCAN", "program": "dft", "energy_above_hull_meV_per_atom": 9, "magnetic_order": "none"}, "notes_on_the_results": {"notes": ["The parameters are for atoms at rest. Velocities are for the γ ray of 77.3 keV. The splitting has the sign of eQVzz, for the ground level's tabulated quadrupole moment Q of +547 mb (Stone, IAEA, INDC(NDS)-0833, 2021). A site's number counts its element's sites in the structure's order.", "At Au1 the isomer shift comes out as +4.63 mm/s.", "At Au1, a coarser mesh of k-points changes the quadrupole splitting by 0.04 mm/s.", "At Au2 the isomer shift comes out as +4.38 mm/s.", "By Löwdin's projections in the DFT code, Au1's d orbitals hold 9.50 electrons, and dxy + dx²−y² − (dxz + dyz)/2 − dz² is −0.01, with z along the axis of Vzz; Au2's d orbitals hold 9.60 electrons, and dxy + dx²−y² − (dxz + dyz)/2 − dz² is −0.01, with z along the axis of Vzz. These counts move charge from anions to cations, so they compare only between sites with like neighbours, and to about 0.03 electron. A positive imbalance makes Vzz more positive, but uneven p orbitals, which aren't counted, often outweigh it.", "The isomer shift is against a source in Pt, from the density at the nucleus by a straight line that is fitted to the measured shifts of 12 sites. It misses those by nearly a fifth of their range, so the shift isn't given as a value."]}, "run_times": {"this_property": ["r²SCAN single point with electric field gradients (8 atoms, 2,400 k-points): 46 s on 4 vCPUs (Intel Xeon).", "r²SCAN single point with electric field gradients on a coarser k-mesh as a check (8 atoms, 1,152 k-points): 28 s on 4 vCPUs (Intel Xeon).", "r²SCAN single point (8 atoms, 512 k-points): 22 s on 4 vCPUs (AMD EPYC).", "Together these used 6.4 vCPU-minutes."]}}